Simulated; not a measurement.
{"formula": "Sc(OH)3", "space_group": "R-3", "property": "band gap", "method": {"name": "HSE06, without phonons or spin–orbit coupling, but for the values that name the coupling", "program": "dft"}, "notes": ["Coordinates of k are in the reciprocal axes of the conventional cell."], "values": {"band_gap_eV": 7.16, "gap_type": "indirect", "valence_top_at": "zone-boundary point k = (0.5, 0.5, 0)", "conduction_bottom_at": "Γ", "least_direct_gap_eV": 7.22, "least_direct_gap_at": "zone-boundary point k = (0, 1, 0.5)", "band_gap_with_spin_orbit_eV": 7.16}, "structure": {"cell": {"a": 11.159, "c": 6.752}, "sites": [["Sc", "3a", 0, 0, 0], ["Sc", "9e", 0.5, 0, 0], ["O", "18f", 0.0106, 0.161, 0.1797], ["O", "18f", 0.0508, 0.2744, 0.5979], ["H", "18f", 0.0242, 0.6005, 0.6515], ["H", "18f", 0.0723, 0.8829, 0.735]], "relaxed_in": "r²SCAN", "starting_structure": "a calculated one from the Materials Project"}, "ground_state": {"method": "r²SCAN", "program": "dft", "energy_above_hull_meV_per_atom": 0, "band_gap_eV": 5.7, "magnetic_order": "none"}, "notes_on_the_results": {"notes": ["Spin–orbit coupling doesn't change the gap in r²SCAN on this structure, and so is taken not to change HSE06's."], "on_the_method": {"known_error": "In our tests on 19 crystals other than halides to which it gave over 6 eV, HSE06 missed the measured gap, mostly an edge of absorption, by 0.65 eV on average, and was usually too narrow."}}, "run_times": {"this_property": ["HSE06 single point with band energies (28 atoms, 3×3×3 k-mesh, bands at 4 k-points): 16 s on 16 vCPUs (Intel Xeon).", "r²SCAN+SOC single point with band energies (28 atoms, 32 k-points, with a search for the band edges over many further k-points): 7 s on 16 vCPUs (AMD EPYC).", "Together these used 6.1 vCPU-minutes.", "Of these, the runs added for a study of the band edges with spin–orbit coupling (methods run: r²SCAN+SOC) used 1.9 vCPU-minutes.", "A calculation may also rest on runs that weren't added for it."]}}